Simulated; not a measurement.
{"material": "amorphous Ga₀.₈Hf₀.₂O₁.₃₇N₀.₁₅ on GaN", "family": "amorphous insulators on GaN and silicon carbide", "design": {"channel": "GaN", "host": "Ga", "guest": "Hf", "share": 0.2, "nitrogen": 0.1}, "what": "one periodic stack of amorphous Ga₀.₈Hf₀.₂O₁.₃₇N₀.₁₅ and GaN(0001), with two interfaces", "formula": "Ga160Hf10H18N128O77", "method": "Quenched from the melt with the learned potential PET-MAD, and partly relaxed in r²SCAN with the channel's inner planes held. The barriers use this stack's line-up, HSE06 edges for the channel, and dielectric-dependent PBE0 edges for the vibrating glass. The channel is two mirrored halves, whose backs are capped with hydrogen and face each other across a gap.", "check_against_measurements": {"summary": "Barriers for holes were compared with 18 photoemission values from three groups, mostly of simple oxides on GaN. A change of insulator within one group's values was 0.63 eV off, against 1.03 eV for predicting no change, but among the metal oxides alone it was hardly better than predicting no change. Barriers for electrons failed the same check (1.6 eV off, no better than no change), and oxynitrides, the interface's own dipole and the other properties are unchecked.", "properties": {"barrier for holes": {"bar": "missed, with an error in a change of 0.63 eV, where 0.5 was allowed and predicting no change gives 1.03", "least_change_taken_as_resolved": "0.65 eV"}}, "failed": {"barrier for electrons": "an error in a change of 1.63 eV, against a bar of 0.50 and 1.60 for predicting no change"}}, "known_limit": "Against 12 measured cases on GaN and SiC, ten of this method's conduction edges were within about 0.8 eV, as often high as low. MgO's was about 3 eV too low, and that of an oxide of Al and Ti 1.5 eV too high. So a change in the barrier for electrons between insulators was no better than predicting none.", "caveats": ["By our own rule, a cell is partly crystallised if its cations' strongest Bragg peak is over half a perfect crystal's. Glassy ones have 0.15 to 0.4 of it, and some lie between.", "The hybrid's gaps of these glasses can miss those of real films by about 2 eV either way. Silica's is 9.9 eV against a measured 8.9 (Afanas'ev and Stesmans, 2000), and MgO's barriers on GaN are 2.3 eV for holes and 0.1 for electrons, against a measured 1.2 and 2.8 (Supardan and colleagues, 2019)."], "against_photoemission": "This very pair wasn't compared. In the check's Ga₂O₃ on GaN, the insulator's conduction edge over the channel's valence edge is 0.38 eV below one group's measured value, and the barrier for holes is within 0.1 eV of one group's measured value. Nitrogen moves the valence edge, and this design may miss by another amount.", "quench_ps": 13.8, "partly_crystallised": false, "strongest_bragg_peak_of_the_cations": 0.221, "barriers_ev": {"electrons": 0.947, "holes": 0.407}, "r2scan_gap_at_one_k_point_ev": 1.557, "largest_force_left_ev_angstrom": 0.058, "structure_from_learned_potential": {"lattice_angstrom": [[9.567, 5.524, 0.0], [-9.567, 5.524, 0.0], [0.0, 0.0, 46.286]], "sites_fractional": [["Ga", 0.0035, 0.5033, 0.6073], ["Ga", 0.1665, 0.8384, 0.604], ["Ga", 0.9906, 0.9902, 0.6089], ["Ga", 0.1705, 0.3349, 0.6046], ["Ga", 0.334, 0.6684, 0.6045], ["Ga", 0.3348, 0.1713, 0.6068], ["Ga", 0.505, 0.5049, 0.6003], ["Ga", 0.6688, 0.8357, 0.609], ["Ga", 0.5063, 0.0017, 0.6047], ["Ga", 0.6693, 0.3362, 0.6068], ["Ga", 0.8329, 0.6685, 0.6079], ["Ga", 0.8368, 0.1721, 0.6053], ["N", 0.1666, 0.6694, 0.5918], ["N", 0.3385, 0.0057, 0.593], ["N", 0.1621, 0.1611, 0.5939], ["N", 0.3334, 0.5018, 0.5908], ["N", 0.5031, 0.8334, 0.5921], ["N", 0.5015, 0.3321, 0.5916], ["N", 0.6738, 0.6752, 0.5919], ["N", 0.8311, 0.0021, 0.5932], ["N", 0.6694, 0.1707, 0.5919], ["N", 0.8362, 0.5034, 0.5933], ["N", 0.9971, 0.831, 0.5918], ["N", 0.0053, 0.3387, 0.5922], ["Ga", 0.166, 0.6665, 0.5499], ["Ga", 0.3343, 0.0011, 0.5502], ["Ga", 0.1653, 0.1647, 0.5508], ["Ga", 0.3324, 0.5003, 0.549], ["Ga", 0.5013, 0.8332, 0.5501], ["Ga", 0.5004, 0.3317, 0.5496], ["Ga", 0.6697, 0.6699, 0.5499], ["Ga", 0.8328, 0.9997, 0.5509], ["Ga", 0.6673, 0.1676, 0.5499], ["Ga", 0.834, 0.501, 0.5508], ["Ga", 0.9987, 0.8328, 0.5501], ["Ga", 0.0005, 0.3344, 0.55], ["N", 0.0, 0.5, 0.5362], ["N", 0.1667, 0.8333, 0.5362], ["N", 0.0, 0.0, 0.5362], ["N", 0.1667, 0.3333, 0.5362], ["N", 0.3333, 0.6667, 0.5362], ["N", 0.3333, 0.1667, 0.5362], ["N", 0.5, 0.5, 0.5362], ["N", 0.6667, 0.8333, 0.5362], ["N", 0.5, 0.0, 0.5362], ["N", 0.6667, 0.3333, 0.5362], ["N", 0.8333, 0.6667, 0.5362], ["N", 0.8333, 0.1667, 0.5362], ["Ga", 0.0, 0.5, 0.494], ["Ga", 0.1667, 0.8333, 0.494], ["Ga", 0.0, 0.0, 0.494], ["Ga", 0.1667, 0.3333, 0.494], ["Ga", 0.3333, 0.6667, 0.494], ["Ga", 0.3333, 0.1667, 0.494], ["Ga", 0.5, 0.5, 0.494], ["Ga", 0.6667, 0.8333, 0.494], ["Ga", 0.5, 0.0, 0.494], ["Ga", 0.6667, 0.3333, 0.494], ["Ga", 0.8333, 0.6667, 0.494], ["Ga", 0.8333, 0.1667, 0.494], ["N", 0.1667, 0.6667, 0.4801], ["N", 0.3333, 1.0, 0.4801], ["N", 0.1667, 0.1667, 0.4801], ["N", 0.3333, 0.5, 0.4801], ["N", 0.5, 0.8333, 0.4801], ["N", 0.5, 0.3333, 0.4801], ["N", 0.6667, 0.6667, 0.4801], ["N", 0.8333, 1.0, 0.4801], ["N", 0.6667, 0.1667, 0.4801], ["N", 0.8333, 0.5, 0.4801], ["N", 0.0, 0.8333, 0.4801], ["N", 1.0, 0.3333, 0.4801], ["Ga", 0.1667, 0.6667, 0.4378], ["Ga", 0.3333, 1.0, 0.4378], ["Ga", 0.1667, 0.1667, 0.4378], ["Ga", 0.3333, 0.5, 0.4378], ["Ga", 0.5, 0.8333, 0.4378], ["Ga", 0.5, 0.3333, 0.4378], ["Ga", 0.6667, 0.6667, 0.4378], ["Ga", 0.8333, 1.0, 0.4378], ["Ga", 0.6667, 0.1667, 0.4378], ["Ga", 0.8333, 0.5, 0.4378], ["Ga", 0.0, 0.8333, 0.4378], ["Ga", 1.0, 0.3333, 0.4378], ["N", 0.0, 0.5, 0.424], ["N", 0.1667, 0.8333, 0.424], ["N", 0.0, 0.0, 0.424], ["N", 0.1667, 0.3333, 0.424], ["N", 0.3333, 0.6667, 0.424], ["N", 0.3333, 0.1667, 0.424], ["N", 0.5, 0.5, 0.424], ["N", 0.6667, 0.8333, 0.424], ["N", 0.5, 0.0, 0.424], ["N", 0.6667, 0.3333, 0.424], ["N", 0.8333, 0.6667, 0.424], ["N", 0.8333, 0.1667, 0.424], ["Ga", 0.0, 0.5, 0.3817], ["Ga", 0.1667, 0.8333, 0.3817], ["Ga", 0.0, 0.0, 0.3817], ["Ga", 0.1667, 0.3333, 0.3817], ["Ga", 0.3333, 0.6667, 0.3817], ["Ga", 0.3333, 0.1667, 0.3817], ["Ga", 0.5, 0.5, 0.3817], ["Ga", 0.6667, 0.8333, 0.3817], ["Ga", 0.5, 0.0, 0.3817], ["Ga", 0.6667, 0.3333, 0.3817], ["Ga", 0.8333, 0.6667, 0.3817], ["Ga", 0.8333, 0.1667, 0.3817], ["N", 0.1667, 0.6667, 0.3679], ["N", 0.3333, 1.0, 0.3679], ["N", 0.1667, 0.1667, 0.3679], ["N", 0.3333, 0.5, 0.3679], ["N", 0.5, 0.8333, 0.3679], ["N", 0.5, 0.3333, 0.3679], ["N", 0.6667, 0.6667, 0.3679], ["N", 0.8333, 1.0, 0.3679], ["N", 0.6667, 0.1667, 0.3679], ["N", 0.8333, 0.5, 0.3679], ["N", 0.0, 0.8333, 0.3679], ["N", 1.0, 0.3333, 0.3679], ["H", 0.3333, 1.0, 0.3459], ["H", 0.1667, 0.1667, 0.3459], ["H", 0.3333, 0.5, 0.3459], ["H", 0.5, 0.8333, 0.3459], ["H", 0.6667, 0.6667, 0.3459], ["H", 0.6667, 0.1667, 0.3459], ["H", 0.8333, 0.5, 0.3459], ["H", 0.0, 0.8333, 0.3459], ["H", 1.0, 0.3333, 0.3459], ["Ga", 0.9994, 0.498, 0.0027], ["Ga", 0.1721, 0.8304, 0.9989], ["Ga", 0.0001, 0.9998, 0.9994], ["Ga", 0.1615, 0.3296, 0.0002], ["Ga", 0.3313, 0.6584, 0.0022], ["Ga", 0.3291, 0.163, 0.0006], ["Ga", 0.4939, 0.4903, 0.9962], ["Ga", 0.6605, 0.8345, 0.0017], ["Ga", 0.495, 0.9994, 0.0026], ["Ga", 0.6653, 0.3319, 0.0002], ["Ga", 0.8306, 0.667, 0.9978], ["Ga", 0.8304, 0.1641, 0.0022], ["N", 0.1666, 0.6652, 0.0149], ["N", 0.3289, 0.9982, 0.0148], ["N", 0.1631, 0.1641, 0.0137], ["N", 0.3325, 0.4906, 0.0141], ["N", 0.4945, 0.8311, 0.0148], ["N", 0.496, 0.3299, 0.0133], ["N", 0.6605, 0.6625, 0.0112], ["N", 0.8333, 0.9973, 0.0144], ["N", 0.6647, 0.1653, 0.0149], ["N", 0.8331, 0.5036, 0.0135], ["N", 0.0014, 0.8314, 0.0115], ["N", 0.9969, 0.3291, 0.0151], ["Ga", 0.167, 0.6673, 0.0566], ["Ga", 0.3323, 0.9997, 0.0566], ["Ga", 0.1662, 0.1664, 0.056], ["Ga", 0.3339, 0.4981, 0.056], ["Ga", 0.4993, 0.833, 0.0568], ["Ga", 0.4993, 0.3334, 0.0556], ["Ga", 0.6654, 0.6649, 0.055], ["Ga", 0.8341, 0.9999, 0.0565], ["Ga", 0.6667, 0.1671, 0.0567], ["Ga", 0.8332, 0.501, 0.0559], ["Ga", 0.0004, 0.8329, 0.0551], ["Ga", 0.0002, 0.3328, 0.0568], ["N", 0.0, 0.5, 0.0699], ["N", 0.1667, 0.8333, 0.0699], ["N", 0.0, 0.0, 0.0699], ["N", 0.1667, 0.3333, 0.0699], ["N", 0.3333, 0.6667, 0.0699], ["N", 0.3333, 0.1667, 0.0699], ["N", 0.5, 0.5, 0.0699], ["N", 0.6667, 0.8333, 0.0699], ["N", 0.5, 0.0, 0.0699], ["N", 0.6667, 0.3333, 0.0699], ["N", 0.8333, 0.6667, 0.0699], ["N", 0.8333, 0.1667, 0.0699], ["Ga", 0.0, 0.5, 0.1122], ["Ga", 0.1667, 0.8333, 0.1122], ["Ga", 0.0, 0.0, 0.1122], ["Ga", 0.1667, 0.3333, 0.1122], ["Ga", 0.3333, 0.6667, 0.1122], ["Ga", 0.3333, 0.1667, 0.1122], ["Ga", 0.5, 0.5, 0.1122], ["Ga", 0.6667, 0.8333, 0.1122], ["Ga", 0.5, 0.0, 0.1122], ["Ga", 0.6667, 0.3333, 0.1122], ["Ga", 0.8333, 0.6667, 0.1122], ["Ga", 0.8333, 0.1667, 0.1122], ["N", 0.1667, 0.6667, 0.1261], ["N", 0.3333, 1.0, 0.1261], ["N", 0.1667, 0.1667, 0.1261], ["N", 0.3333, 0.5, 0.1261], ["N", 0.5, 0.8333, 0.1261], ["N", 0.5, 0.3333, 0.1261], ["N", 0.6667, 0.6667, 0.1261], ["N", 0.8333, 1.0, 0.1261], ["N", 0.6667, 0.1667, 0.1261], ["N", 0.8333, 0.5, 0.1261], ["N", 0.0, 0.8333, 0.1261], ["N", 1.0, 0.3333, 0.1261], ["Ga", 0.1667, 0.6667, 0.1683], ["Ga", 0.3333, 1.0, 0.1683], ["Ga", 0.1667, 0.1667, 0.1683], ["Ga", 0.3333, 0.5, 0.1683], ["Ga", 0.5, 0.8333, 0.1683], ["Ga", 0.5, 0.3333, 0.1683], ["Ga", 0.6667, 0.6667, 0.1683], ["Ga", 0.8333, 1.0, 0.1683], ["Ga", 0.6667, 0.1667, 0.1683], ["Ga", 0.8333, 0.5, 0.1683], ["Ga", 0.0, 0.8333, 0.1683], ["Ga", 1.0, 0.3333, 0.1683], ["N", 0.0, 0.5, 0.1822], ["N", 0.1667, 0.8333, 0.1822], ["N", 0.0, 0.0, 0.1822], ["N", 0.1667, 0.3333, 0.1822], ["N", 0.3333, 0.6667, 0.1822], ["N", 0.3333, 0.1667, 0.1822], ["N", 0.5, 0.5, 0.1822], ["N", 0.6667, 0.8333, 0.1822], ["N", 0.5, 0.0, 0.1822], ["N", 0.6667, 0.3333, 0.1822], ["N", 0.8333, 0.6667, 0.1822], ["N", 0.8333, 0.1667, 0.1822], ["Ga", 0.0, 0.5, 0.2244], ["Ga", 0.1667, 0.8333, 0.2244], ["Ga", 0.0, 0.0, 0.2244], ["Ga", 0.1667, 0.3333, 0.2244], ["Ga", 0.3333, 0.6667, 0.2244], ["Ga", 0.3333, 0.1667, 0.2244], ["Ga", 0.5, 0.5, 0.2244], ["Ga", 0.6667, 0.8333, 0.2244], ["Ga", 0.5, 0.0, 0.2244], ["Ga", 0.6667, 0.3333, 0.2244], ["Ga", 0.8333, 0.6667, 0.2244], ["Ga", 0.8333, 0.1667, 0.2244], ["N", 0.1667, 0.6667, 0.2383], ["N", 0.3333, 1.0, 0.2383], ["N", 0.1667, 0.1667, 0.2383], ["N", 0.3333, 0.5, 0.2383], ["N", 0.5, 0.8333, 0.2383], ["N", 0.5, 0.3333, 0.2383], ["N", 0.6667, 0.6667, 0.2383], ["N", 0.8333, 1.0, 0.2383], ["N", 0.6667, 0.1667, 0.2383], ["N", 0.8333, 0.5, 0.2383], ["N", 0.0, 0.8333, 0.2383], ["N", 1.0, 0.3333, 0.2383], ["H", 0.3333, 1.0, 0.2603], ["H", 0.1667, 0.1667, 0.2603], ["H", 0.3333, 0.5, 0.2603], ["H", 0.5, 0.8333, 0.2603], ["H", 0.6667, 0.6667, 0.2603], ["H", 0.6667, 0.1667, 0.2603], ["H", 0.8333, 0.5, 0.2603], ["H", 0.0, 0.8333, 0.2603], ["H", 1.0, 0.3333, 0.2603], ["O", 0.1943, 0.4642, 0.8624], ["O", 0.2724, 0.4873, 0.783], ["O", 0.2531, 0.3218, 0.9108], ["O", 0.6701, 0.8785, 0.9623], ["Ga", 0.2769, 0.7706, 0.7249], ["Ga", 0.5594, 0.3568, 0.9353], ["Ga", 0.977, 0.3261, 0.944], ["Ga", 0.0206, 0.3338, 0.6621], ["O", 0.6857, 0.1518, 0.7482], ["N", 0.2848, 0.8283, 0.6872], ["O", 0.51, 0.125, 0.6882], ["Ga", 0.9617, 0.6627, 0.7363], ["Hf", 0.308, 0.9179, 0.7826], ["N", 0.765, 0.7788, 0.6986], ["O", 0.0326, 0.4487, 0.8126], ["O", 0.0314, 0.2554, 0.6975], ["Ga", 0.4807, 0.4229, 0.7293], ["Ga", 0.5323, 0.1452, 0.8786], ["O", 0.5981, 0.7356, 0.8002], ["O", 0.9407, 0.9263, 0.8056], ["O", 0.8243, 0.1718, 0.9615], ["O", 0.8156, 0.1209, 0.7999], ["O", 0.9149, 0.4803, 0.7459], ["O", 0.7627, 0.6486, 0.8313], ["O", 0.3982, 0.5191, 0.8277], ["Ga", 0.4682, 0.5592, 0.7868], ["O", 0.5082, 0.5042, 0.639], ["O", 0.4772, 0.1831, 0.9152], ["O", 0.0963, 0.9841, 0.688], ["O", 0.4374, 0.1311, 0.7739], ["Ga", 0.3525, 0.0152, 0.9405], ["O", 0.744, 0.3364, 0.8005], ["O", 0.2794, 0.3324, 0.7339], ["O", 0.8648, 0.4376, 0.8592], ["N", 0.4828, 0.7838, 0.8625], ["O", 0.5092, 0.4088, 0.801], ["Hf", 0.5008, 0.1318, 0.7318], ["N", 0.5368, 0.6026, 0.7468], ["O", 0.1603, 0.851, 0.6437], ["Hf", 0.7337, 0.5191, 0.8661], ["O", 0.3191, 0.6851, 0.644], ["O", 0.0134, 0.0443, 0.746], ["Ga", 0.8459, 0.4936, 0.6674], ["O", 0.4194, 0.9246, 0.7439], ["N", 0.0164, 0.509, 0.6502], ["O", 0.3123, 0.1204, 0.7156], ["O", 0.8673, 0.7145, 0.8881], ["Ga", 0.1778, 0.6498, 0.9442], ["O", 0.4649, 0.4541, 0.9546], ["N", 0.1483, 0.6884, 0.8677], ["O", 0.0066, 0.3036, 0.7535], ["O", 0.0277, 0.4913, 0.9639], ["Ga", 0.303, 0.6465, 0.8762], ["O", 0.5978, 0.0162, 0.9089], ["O", 0.8518, 0.2023, 0.6447], ["O", 0.3015, 0.1328, 0.9608], ["Ga", 0.6561, 0.0303, 0.9454], ["O", 0.5208, 0.8034, 0.699], ["O", 0.2221, 0.8267, 0.9598], ["O", 0.555, 0.5292, 0.867], ["O", 0.5095, 0.9698, 0.8014], ["O", 0.8486, 0.7111, 0.7592], ["Ga", 0.6551, 0.9368, 0.8813], ["O", 0.9899, 0.2351, 0.8479], ["Hf", 0.8615, 0.2522, 0.7236], ["O", 0.0223, 0.6271, 0.9201], ["Ga", 0.6319, 0.6338, 0.6673], ["Ga", 0.7256, 0.7628, 0.7419], ["Ga", 0.4406, 0.6258, 0.7145], ["O", 0.6896, 0.3356, 0.6465], ["Ga", 0.0882, 0.2863, 0.8846], ["O", 0.6667, 0.1089, 0.8581], ["O", 0.6273, 0.8009, 0.6493], ["O", 0.1863, 0.3482, 0.6456], ["Ga", 0.9317, 0.8182, 0.6757], ["Hf", 0.2931, 0.0226, 0.6764], ["O", 0.7489, 0.9327, 0.7575], ["Ga", 0.9338, 0.057, 0.781], ["Hf", 0.182, 0.3744, 0.8217], ["O", 0.3194, 0.6207, 0.9639], ["O", 0.8139, 0.3467, 0.6931], ["O", 0.0683, 0.9353, 0.8571], ["Hf", 0.6009, 0.6996, 0.8409], ["O", 0.9534, 0.6663, 0.6952], ["O", 0.9917, 0.0043, 0.958], ["O", 0.3334, 0.1915, 0.6483], ["Ga", 0.3085, 0.4715, 0.9388], ["Ga", 0.4434, 0.3709, 0.8417], ["O", 0.3759, 0.9849, 0.8622], ["N", 0.4686, 0.4914, 0.6915], ["Ga", 0.8142, 0.8678, 0.9445], ["Ga", 0.4338, 0.8851, 0.8368], ["Ga", 0.1256, 0.0618, 0.8242], ["O", 0.9144, 0.9142, 0.6438], ["O", 0.2542, 0.2451, 0.8432], ["Ga", 0.1896, 0.4266, 0.7486], ["O", 0.5822, 0.3449, 0.7421], ["Ga", 0.9068, 0.904, 0.8784], ["Ga", 0.7151, 0.9085, 0.6856], ["O", 0.7618, 0.8946, 0.855], ["O", 0.98, 0.6462, 0.8019], ["Ga", 0.0116, 0.51, 0.8883], ["O", 0.2076, 0.9776, 0.9123], ["O", 0.5379, 0.0034, 0.6446], ["N", 0.9769, 0.3406, 0.9051], ["O", 0.7428, 0.0797, 0.6939], ["Ga", 0.1585, 0.692, 0.661], ["O", 0.1416, 0.3116, 0.9593], ["O", 0.8259, 0.7085, 0.9566], ["O", 0.278, 0.7641, 0.8124], ["Ga", 0.1048, 0.6393, 0.8281], ["Ga", 0.9158, 0.4663, 0.7848], ["Ga", 0.446, 0.8362, 0.6659], ["O", 0.1477, 0.7743, 0.75], ["Ga", 0.8617, 0.6323, 0.9242], ["Ga", 0.8822, 0.7437, 0.8005], ["O", 0.6767, 0.3586, 0.9622], ["Ga", 0.6579, 0.0113, 0.7773], ["O", 0.8, 0.6309, 0.6499], ["O", 0.5004, 0.0203, 0.9626], ["Hf", 0.131, 0.1448, 0.716], ["Ga", 0.6802, 0.176, 0.6663], ["Hf", 0.1575, 0.128, 0.9292], ["O", 0.7694, 0.8837, 0.9081], ["Hf", 0.8288, 0.249, 0.8344], ["Ga", 0.3596, 0.3723, 0.6602], ["O", 0.266, 0.5952, 0.9146], ["O", 0.211, 0.9801, 0.806], ["O", 0.5667, 0.3066, 0.8567], ["O", 0.7032, 0.4743, 0.9103], ["O", 0.2619, 0.5908, 0.7248], ["O", 0.1017, 0.1899, 0.7994], ["Ga", 0.1859, 0.8836, 0.8757], ["O", 0.0265, 0.0893, 0.8966], ["Ga", 0.5774, 0.3085, 0.784]]}, "structure_after_r2scan": {"lattice_angstrom": [[9.567, 5.524, 0.0], [-9.567, 5.524, 0.0], [0.0, 0.0, 46.286]], "sites_fractional": [["Ga", 0.004, 0.5033, 0.6075], ["Ga", 0.167, 0.8389, 0.6042], ["Ga", 0.991, 0.9902, 0.6091], ["Ga", 0.1708, 0.3347, 0.605], ["Ga", 0.3346, 0.6688, 0.6047], ["Ga", 0.3351, 0.1713, 0.6069], ["Ga", 0.5055, 0.5052, 0.6005], ["Ga", 0.6692, 0.8355, 0.609], ["Ga", 0.507, 0.0017, 0.605], ["Ga", 0.6696, 0.3359, 0.6068], ["Ga", 0.8331, 0.6681, 0.608], ["Ga", 0.8373, 0.1719, 0.6057], ["N", 0.1671, 0.6697, 0.5919], ["N", 0.3392, 0.0061, 0.5931], ["N", 0.1626, 0.1614, 0.5939], ["N", 0.3338, 0.502, 0.5909], ["N", 0.5035, 0.8336, 0.5921], ["N", 0.502, 0.3325, 0.5916], ["N", 0.6743, 0.6752, 0.5919], ["N", 0.8317, 0.0022, 0.5933], ["N", 0.6701, 0.1705, 0.5919], ["N", 0.8366, 0.5033, 0.5933], ["N", 0.9974, 0.831, 0.5919], ["N", 0.0058, 0.3387, 0.5923], ["Ga", 0.166, 0.6665, 0.5501], ["Ga", 0.3345, 0.0012, 0.5503], ["Ga", 0.1652, 0.1647, 0.5509], ["Ga", 0.3324, 0.5003, 0.5492], ["Ga", 0.5013, 0.8333, 0.5502], ["Ga", 0.5004, 0.3317, 0.5497], ["Ga", 0.6699, 0.67, 0.55], ["Ga", 0.8328, 0.9998, 0.551], ["Ga", 0.6674, 0.1675, 0.5501], ["Ga", 0.8341, 0.5011, 0.5509], ["Ga", 0.9987, 0.8328, 0.5503], ["Ga", 0.0006, 0.3344, 0.5502], ["N", 0.0, 0.5, 0.5362], ["N", 0.1667, 0.8333, 0.5362], ["N", 0.0, 0.0, 0.5362], ["N", 0.1667, 0.3333, 0.5362], ["N", 0.3333, 0.6667, 0.5362], ["N", 0.3333, 0.1667, 0.5362], ["N", 0.5, 0.5, 0.5362], ["N", 0.6667, 0.8333, 0.5362], ["N", 0.5, 0.0, 0.5362], ["N", 0.6667, 0.3333, 0.5362], ["N", 0.8333, 0.6667, 0.5362], ["N", 0.8333, 0.1667, 0.5362], ["Ga", 0.0, 0.5, 0.494], ["Ga", 0.1667, 0.8333, 0.494], ["Ga", 0.0, 0.0, 0.494], ["Ga", 0.1667, 0.3333, 0.494], ["Ga", 0.3333, 0.6667, 0.494], ["Ga", 0.3333, 0.1667, 0.494], ["Ga", 0.5, 0.5, 0.494], ["Ga", 0.6667, 0.8333, 0.494], ["Ga", 0.5, 0.0, 0.494], ["Ga", 0.6667, 0.3333, 0.494], ["Ga", 0.8333, 0.6667, 0.494], ["Ga", 0.8333, 0.1667, 0.494], ["N", 0.1667, 0.6667, 0.4801], ["N", 0.3333, 1.0, 0.4801], ["N", 0.1667, 0.1667, 0.4801], ["N", 0.3333, 0.5, 0.4801], ["N", 0.5, 0.8333, 0.4801], ["N", 0.5, 0.3333, 0.4801], ["N", 0.6667, 0.6667, 0.4801], ["N", 0.8333, 1.0, 0.4801], ["N", 0.6667, 0.1667, 0.4801], ["N", 0.8333, 0.5, 0.4801], ["N", 0.0, 0.8333, 0.4801], ["N", 1.0, 0.3333, 0.4801], ["Ga", 0.1667, 0.6667, 0.4378], ["Ga", 0.3333, 1.0, 0.4378], ["Ga", 0.1667, 0.1667, 0.4378], ["Ga", 0.3333, 0.5, 0.4378], ["Ga", 0.5, 0.8333, 0.4378], ["Ga", 0.5, 0.3333, 0.4378], ["Ga", 0.6667, 0.6667, 0.4378], ["Ga", 0.8333, 1.0, 0.4378], ["Ga", 0.6667, 0.1667, 0.4378], ["Ga", 0.8333, 0.5, 0.4378], ["Ga", 0.0, 0.8333, 0.4378], ["Ga", 1.0, 0.3333, 0.4378], ["N", 0.0, 0.5, 0.424], ["N", 0.1667, 0.8333, 0.424], ["N", 0.0, 0.0, 0.424], ["N", 0.1667, 0.3333, 0.424], ["N", 0.3333, 0.6667, 0.424], ["N", 0.3333, 0.1667, 0.424], ["N", 0.5, 0.5, 0.424], ["N", 0.6667, 0.8333, 0.424], ["N", 0.5, 0.0, 0.424], ["N", 0.6667, 0.3333, 0.424], ["N", 0.8333, 0.6667, 0.424], ["N", 0.8333, 0.1667, 0.424], ["Ga", 0.0, 0.5, 0.3817], ["Ga", 0.1667, 0.8333, 0.3817], ["Ga", 0.0, 0.0, 0.3817], ["Ga", 0.1667, 0.3333, 0.3817], ["Ga", 0.3333, 0.6667, 0.3817], ["Ga", 0.3333, 0.1667, 0.3817], ["Ga", 0.5, 0.5, 0.3817], ["Ga", 0.6667, 0.8333, 0.3817], ["Ga", 0.5, 0.0, 0.3817], ["Ga", 0.6667, 0.3333, 0.3817], ["Ga", 0.8333, 0.6667, 0.3817], ["Ga", 0.8333, 0.1667, 0.3817], ["N", 0.1667, 0.6667, 0.3679], ["N", 0.3333, 1.0, 0.3679], ["N", 0.1667, 0.1667, 0.3679], ["N", 0.3333, 0.5, 0.3679], ["N", 0.5, 0.8333, 0.3679], ["N", 0.5, 0.3333, 0.3679], ["N", 0.6667, 0.6667, 0.3679], ["N", 0.8333, 1.0, 0.3679], ["N", 0.6667, 0.1667, 0.3679], ["N", 0.8333, 0.5, 0.3679], ["N", 0.0, 0.8333, 0.3679], ["N", 1.0, 0.3333, 0.3679], ["H", 0.3333, 1.0, 0.3459], ["H", 0.1667, 0.1667, 0.3459], ["H", 0.3333, 0.5, 0.3459], ["H", 0.5, 0.8333, 0.3459], ["H", 0.6667, 0.6667, 0.3459], ["H", 0.6667, 0.1667, 0.3459], ["H", 0.8333, 0.5, 0.3459], ["H", 0.0, 0.8333, 0.3459], ["H", 1.0, 0.3333, 0.3459], ["Ga", 0.0, 0.4988, 0.0024], ["Ga", 0.1728, 0.8311, 0.9987], ["Ga", 0.0011, 0.001, 0.9991], ["Ga", 0.1625, 0.3307, 0.9999], ["Ga", 0.3317, 0.6592, 0.0021], ["Ga", 0.3297, 0.1638, 0.0004], ["Ga", 0.4943, 0.491, 0.9961], ["Ga", 0.6612, 0.8353, 0.0014], ["Ga", 0.4955, 0.0002, 0.0021], ["Ga", 0.6657, 0.3333, 0.0001], ["Ga", 0.8312, 0.6677, 0.9975], ["Ga", 0.8311, 0.165, 0.0018], ["N", 0.1673, 0.666, 0.015], ["N", 0.3297, 0.999, 0.0147], ["N", 0.1639, 0.1651, 0.0137], ["N", 0.3331, 0.4915, 0.0141], ["N", 0.4953, 0.8321, 0.0146], ["N", 0.4963, 0.3306, 0.0134], ["N", 0.6613, 0.6634, 0.0112], ["N", 0.8342, 0.9985, 0.0143], ["N", 0.6654, 0.1664, 0.0147], ["N", 0.8339, 0.5046, 0.0135], ["N", 0.002, 0.8324, 0.0115], ["N", 0.9977, 0.3299, 0.015], ["Ga", 0.167, 0.6674, 0.0565], ["Ga", 0.3324, 0.9998, 0.0564], ["Ga", 0.1662, 0.1666, 0.0558], ["Ga", 0.3339, 0.498, 0.0559], ["Ga", 0.4993, 0.8333, 0.0566], ["Ga", 0.4992, 0.3335, 0.0555], ["Ga", 0.6654, 0.6649, 0.0549], ["Ga", 0.8342, 0.0001, 0.0563], ["Ga", 0.6667, 0.1672, 0.0564], ["Ga", 0.8333, 0.5012, 0.0558], ["Ga", 0.0005, 0.8329, 0.0549], ["Ga", 0.0002, 0.3328, 0.0566], ["N", 0.0, 0.5, 0.0699], ["N", 0.1667, 0.8333, 0.0699], ["N", 0.0, 0.0, 0.0699], ["N", 0.1667, 0.3333, 0.0699], ["N", 0.3333, 0.6667, 0.0699], ["N", 0.3333, 0.1667, 0.0699], ["N", 0.5, 0.5, 0.0699], ["N", 0.6667, 0.8333, 0.0699], ["N", 0.5, 0.0, 0.0699], ["N", 0.6667, 0.3333, 0.0699], ["N", 0.8333, 0.6667, 0.0699], ["N", 0.8333, 0.1667, 0.0699], ["Ga", 0.0, 0.5, 0.1122], ["Ga", 0.1667, 0.8333, 0.1122], ["Ga", 0.0, 0.0, 0.1122], ["Ga", 0.1667, 0.3333, 0.1122], ["Ga", 0.3333, 0.6667, 0.1122], ["Ga", 0.3333, 0.1667, 0.1122], ["Ga", 0.5, 0.5, 0.1122], ["Ga", 0.6667, 0.8333, 0.1122], ["Ga", 0.5, 0.0, 0.1122], ["Ga", 0.6667, 0.3333, 0.1122], ["Ga", 0.8333, 0.6667, 0.1122], ["Ga", 0.8333, 0.1667, 0.1122], ["N", 0.1667, 0.6667, 0.1261], ["N", 0.3333, 1.0, 0.1261], ["N", 0.1667, 0.1667, 0.1261], ["N", 0.3333, 0.5, 0.1261], ["N", 0.5, 0.8333, 0.1261], ["N", 0.5, 0.3333, 0.1261], ["N", 0.6667, 0.6667, 0.1261], ["N", 0.8333, 1.0, 0.1261], ["N", 0.6667, 0.1667, 0.1261], ["N", 0.8333, 0.5, 0.1261], ["N", 0.0, 0.8333, 0.1261], ["N", 1.0, 0.3333, 0.1261], ["Ga", 0.1667, 0.6667, 0.1683], ["Ga", 0.3333, 1.0, 0.1683], ["Ga", 0.1667, 0.1667, 0.1683], ["Ga", 0.3333, 0.5, 0.1683], ["Ga", 0.5, 0.8333, 0.1683], ["Ga", 0.5, 0.3333, 0.1683], ["Ga", 0.6667, 0.6667, 0.1683], ["Ga", 0.8333, 1.0, 0.1683], ["Ga", 0.6667, 0.1667, 0.1683], ["Ga", 0.8333, 0.5, 0.1683], ["Ga", 0.0, 0.8333, 0.1683], ["Ga", 1.0, 0.3333, 0.1683], ["N", 0.0, 0.5, 0.1822], ["N", 0.1667, 0.8333, 0.1822], ["N", 0.0, 0.0, 0.1822], ["N", 0.1667, 0.3333, 0.1822], ["N", 0.3333, 0.6667, 0.1822], ["N", 0.3333, 0.1667, 0.1822], ["N", 0.5, 0.5, 0.1822], ["N", 0.6667, 0.8333, 0.1822], ["N", 0.5, 0.0, 0.1822], ["N", 0.6667, 0.3333, 0.1822], ["N", 0.8333, 0.6667, 0.1822], ["N", 0.8333, 0.1667, 0.1822], ["Ga", 0.0, 0.5, 0.2244], ["Ga", 0.1667, 0.8333, 0.2244], ["Ga", 0.0, 0.0, 0.2244], ["Ga", 0.1667, 0.3333, 0.2244], ["Ga", 0.3333, 0.6667, 0.2244], ["Ga", 0.3333, 0.1667, 0.2244], ["Ga", 0.5, 0.5, 0.2244], ["Ga", 0.6667, 0.8333, 0.2244], ["Ga", 0.5, 0.0, 0.2244], ["Ga", 0.6667, 0.3333, 0.2244], ["Ga", 0.8333, 0.6667, 0.2244], ["Ga", 0.8333, 0.1667, 0.2244], ["N", 0.1667, 0.6667, 0.2383], ["N", 0.3333, 1.0, 0.2383], ["N", 0.1667, 0.1667, 0.2383], ["N", 0.3333, 0.5, 0.2383], ["N", 0.5, 0.8333, 0.2383], ["N", 0.5, 0.3333, 0.2383], ["N", 0.6667, 0.6667, 0.2383], ["N", 0.8333, 1.0, 0.2383], ["N", 0.6667, 0.1667, 0.2383], ["N", 0.8333, 0.5, 0.2383], ["N", 0.0, 0.8333, 0.2383], ["N", 1.0, 0.3333, 0.2383], ["H", 0.3333, 1.0, 0.2603], ["H", 0.1667, 0.1667, 0.2603], ["H", 0.3333, 0.5, 0.2603], ["H", 0.5, 0.8333, 0.2603], ["H", 0.6667, 0.6667, 0.2603], ["H", 0.6667, 0.1667, 0.2603], ["H", 0.8333, 0.5, 0.2603], ["H", 0.0, 0.8333, 0.2603], ["H", 1.0, 0.3333, 0.2603], ["O", 0.1971, 0.4658, 0.8622], ["O", 0.2733, 0.4883, 0.7828], ["O", 0.2564, 0.3259, 0.9107], ["O", 0.6724, 0.8806, 0.9623], ["Ga", 0.2786, 0.7713, 0.725], ["Ga", 0.5607, 0.3595, 0.9349], ["Ga", 0.9788, 0.3278, 0.9438], ["Ga", 0.022, 0.3359, 0.6625], ["O", 0.6868, 0.1525, 0.7483], ["N", 0.2868, 0.8295, 0.6874], ["O", 0.5111, 0.1258, 0.6884], ["Ga", 0.9626, 0.663, 0.7361], ["Hf", 0.308, 0.9172, 0.7827], ["N", 0.7663, 0.7793, 0.6986], ["O", 0.0342, 0.4491, 0.8125], ["O", 0.0337, 0.2605, 0.698], ["Ga", 0.4807, 0.4228, 0.7297], ["Ga", 0.534, 0.1475, 0.8781], ["O", 0.5945, 0.7392, 0.8001], ["O", 0.9424, 0.9275, 0.8052], ["O", 0.8251, 0.1738, 0.9612], ["O", 0.816, 0.12, 0.7998], ["O", 0.9142, 0.4799, 0.7455], ["O", 0.7661, 0.6517, 0.8309], ["O", 0.3993, 0.52, 0.8277], ["Ga", 0.469, 0.5612, 0.7867], ["O", 0.5087, 0.5056, 0.6392], ["O", 0.4803, 0.1858, 0.9151], ["O", 0.0978, 0.9819, 0.6889], ["O", 0.437, 0.1314, 0.774], ["Ga", 0.3546, 0.0182, 0.94], ["O", 0.7462, 0.3375, 0.8004], ["O", 0.2797, 0.3325, 0.734], ["O", 0.8663, 0.4391, 0.8592], ["N", 0.485, 0.7857, 0.8625], ["O", 0.5118, 0.4111, 0.8009], ["Hf", 0.5016, 0.1328, 0.732], ["N", 0.5382, 0.6034, 0.7468], ["O", 0.1615, 0.8518, 0.6437], ["Hf", 0.7357, 0.5213, 0.8657], ["O", 0.3203, 0.6868, 0.6441], ["O", 0.0144, 0.0467, 0.7458], ["Ga", 0.8468, 0.4941, 0.6674], ["O", 0.4204, 0.9257, 0.7439], ["N", 0.0172, 0.5099, 0.6503], ["O", 0.3148, 0.1232, 0.7156], ["O", 0.8675, 0.7172, 0.8881], ["Ga", 0.1785, 0.6516, 0.9437], ["O", 0.4647, 0.4554, 0.9548], ["N", 0.1501, 0.6901, 0.8675], ["O", 0.0058, 0.3056, 0.7541], ["O", 0.028, 0.4928, 0.9638], ["Ga", 0.3047, 0.6484, 0.8757], ["O", 0.5989, 0.0174, 0.9087], ["O", 0.8537, 0.204, 0.645], ["O", 0.3029, 0.1342, 0.9608], ["Ga", 0.6575, 0.0313, 0.945], ["O", 0.5222, 0.8026, 0.6989], ["O", 0.224, 0.8283, 0.9598], ["O", 0.5577, 0.532, 0.8668], ["O", 0.511, 0.9719, 0.8012], ["O", 0.8499, 0.7119, 0.759], ["Ga", 0.6559, 0.9379, 0.8811], ["O", 0.9914, 0.2369, 0.8477], ["Hf", 0.8623, 0.2563, 0.7241], ["O", 0.0231, 0.6293, 0.9199], ["Ga", 0.6332, 0.6343, 0.6676], ["Ga", 0.7265, 0.763, 0.7418], ["Ga", 0.4412, 0.6255, 0.7146], ["O", 0.6906, 0.3354, 0.6463], ["Ga", 0.0898, 0.2884, 0.8842], ["O", 0.6681, 0.1114, 0.8577], ["O", 0.6298, 0.8017, 0.6492], ["O", 0.1871, 0.3484, 0.6459], ["Ga", 0.9336, 0.8194, 0.6761], ["Hf", 0.2949, 0.024, 0.6767], ["O", 0.7497, 0.9322, 0.7573], ["Ga", 0.935, 0.0587, 0.781], ["Hf", 0.1841, 0.3756, 0.8215], ["O", 0.3175, 0.6201, 0.964], ["O", 0.8119, 0.3475, 0.6931], ["O", 0.0698, 0.938, 0.8571], ["Hf", 0.6035, 0.7021, 0.8405], ["O", 0.9541, 0.666, 0.6952], ["O", 0.9942, 0.0073, 0.958], ["O", 0.3338, 0.1917, 0.6482], ["Ga", 0.3101, 0.4747, 0.9384], ["Ga", 0.4452, 0.3734, 0.8416], ["O", 0.3775, 0.9865, 0.862], ["N", 0.4699, 0.4911, 0.6918], ["Ga", 0.8172, 0.871, 0.9442], ["Ga", 0.4363, 0.8872, 0.8366], ["Ga", 0.1272, 0.0632, 0.8239], ["O", 0.919, 0.9178, 0.6444], ["O", 0.2562, 0.2456, 0.8431], ["Ga", 0.1892, 0.4264, 0.7485], ["O", 0.583, 0.3453, 0.7424], ["Ga", 0.9085, 0.9067, 0.8783], ["Ga", 0.7164, 0.9093, 0.6856], ["O", 0.764, 0.897, 0.855], ["O", 0.9816, 0.6464, 0.8016], ["Ga", 0.0129, 0.5122, 0.8881], ["O", 0.2092, 0.9794, 0.912], ["O", 0.5391, 0.004, 0.6448], ["N", 0.9799, 0.3436, 0.905], ["O", 0.7449, 0.0808, 0.6943], ["Ga", 0.1598, 0.6933, 0.6612], ["O", 0.1429, 0.3133, 0.9593], ["O", 0.8276, 0.7111, 0.9567], ["O", 0.2801, 0.7645, 0.8123], ["Ga", 0.1064, 0.6402, 0.8279], ["Ga", 0.9181, 0.4667, 0.7845], ["Ga", 0.4468, 0.8372, 0.6662], ["O", 0.148, 0.7737, 0.7499], ["Ga", 0.8624, 0.6345, 0.924], ["Ga", 0.8863, 0.7457, 0.8002], ["O", 0.6777, 0.366, 0.9624], ["Ga", 0.6582, 0.0102, 0.7771], ["O", 0.8013, 0.6315, 0.6497], ["O", 0.502, 0.0225, 0.9623], ["Hf", 0.1321, 0.1458, 0.716], ["Ga", 0.6816, 0.1771, 0.6669], ["Hf", 0.1606, 0.1318, 0.9289], ["O", 0.7718, 0.8882, 0.9081], ["Hf", 0.8302, 0.2498, 0.8339], ["Ga", 0.3613, 0.3732, 0.6604], ["O", 0.2701, 0.6002, 0.9144], ["O", 0.2103, 0.9775, 0.8062], ["O", 0.5683, 0.3089, 0.8567], ["O", 0.7042, 0.4768, 0.9101], ["O", 0.2625, 0.5909, 0.7247], ["O", 0.1037, 0.1913, 0.7992], ["Ga", 0.1874, 0.8851, 0.8752], ["O", 0.029, 0.0916, 0.8967], ["Ga", 0.5785, 0.3086, 0.7842]]}, "definitions": "The barrier for holes is the channel's valence edge less the insulator's, and that for electrons is the insulator's conduction edge less the channel's. By our own rule, the glass's valence edge passes over one filled level for every 20 anions, which in oxides usually puts it 0.2 to 0.7 eV under the highest, and with nitrogen can put it further. Its conduction edge passes over up to as many empty levels that are spread over fewer than ten atoms.", "run_times": ["r²SCAN and HSE06 on the channel's crystal (4 atoms): 11 s on 16 vCPUs (Intel Xeon).", "melt, quench and vibrations of the glass with PET-MAD, 6 runs (116 atoms): 2,248 to 2,426 s each on 4 vCPUs (AMD EPYC).", "r²SCAN relaxation of the glass in the DFT code, 6 runs (116 atoms): 146 to 1,427 s each on 16 vCPUs (AMD EPYC, Intel Xeon).", "levels of the glass in the DFT code, once with HSE06 and twice with dielectric-dependent PBE0, 6 runs (116 atoms): 472 to 779 s each on 16 vCPUs (AMD EPYC, Intel Xeon).", "melt and quench of the insulator on the channel with PET-MAD, 10 runs (303 atoms): 1,149 to 3,155 s each on 16 vCPUs (AMD EPYC, Intel Xeon).", "r²SCAN relaxation of the stack in the DFT code, 10 runs (393 atoms): 376 to 1,009 s each on 16 vCPUs (AMD EPYC, Intel Xeon)."]}